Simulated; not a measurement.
{"formula": "BiAs", "space_group": "Fm-3m", "property": "optical response and colour of a metal", "method": {"name": "r²SCAN+rVV10", "program": "dft", "known_error": "In our tests on 21 metals, its reflectance near 633 nm missed the measured one by 4 percentage points in the median, but by 19 to 28 in copper, TiN and AuAl₂, and in an earlier test by 38 in VN."}, "notes": ["The spectrum is that of independent particles, without local fields or spin–orbit coupling. The free electrons' damping isn't calculated, but taken as 0.1 eV. The transitions between bands are smeared by 0.1 eV, and their lifetimes, which would smooth peaks and dips, are left out.", "A reflectance is a flat surface's at normal incidence, and the colour is that of its mirror reflection in daylight. They and ε are means over polarisations. The film is free-standing and has that mean ε, and the sunlight is AM1.5G. The sphere is far smaller than the wavelength, and a value for a range is a mean over photon energy.", "The remaining notes are on the crystal's structure and ground state.", "The ground state's two gaps alone don't show whether spin–orbit coupling has inverted the bands."], "caution": "Some of these results are doubtful; see the notes after them.", "values": {"unscreened_plasma_energy_of_free_electrons_eV": null, "lowest_plasmon_eV": null, "interband_onset_eV": null, "reflectance_percent": {"450 nm": 94, "550 nm": 94, "633 nm": 93, "650 nm": 93}, "permittivity_at_633_nm": {"ε1": -52, "ε2": 13}, "interband_ε2": {"0.5 eV": 206, "0.75 eV": 486, "1 eV": 248, "1.25 eV": 91, "1.5 eV": 41, "2 eV": 12, "3 eV": 2.4, "5 eV": 0.51}, "plasmonic_quality_−ε1/ε2_at_633_nm": 3.9, "colour_CIELAB": {"L*": 98, "a*": 0, "b*": 0, "C*": 0}, "sunlight_absorbed_by_an_opaque_piece_percent": 8, "daylight_through_a_10_nm_film_percent": 13, "absorption_of_a_small_sphere_in_water_um2_per_um3": {"400 to 700 nm": 2.1, "700 to 1350 nm": 0.54}, "mean_interband_ε2_from_800_to_2500_nm": 229}, "structure": {"cell": {"a": 5.962}, "sites": [["Bi", "4a", 0, 0, 0], ["As", "4b", 0.5, 0.5, 0.5]], "relaxed_in": "r²SCAN+rVV10", "starting_structure": "a calculated one from the Alexandria database"}, "ground_state": {"method": "r²SCAN+rVV10", "program": "dft", "energy_above_hull_meV_per_atom": 51, "magnetic_order": "none"}, "notes_on_the_results": {"notes": ["In this method it is a semimetal, whose few free carriers depend on how the Fermi level is smeared. Their plasma energy comes out about 1.5 eV, which is too rough to count as a value, and the plasmon gets none either.", "Up to 8 eV, the mean ε₂ of the transitions between bands has local peaks of 492 at 0.8 eV and 6.7 at 7.1 eV. It is already over 1 at 0.3 eV, the lowest energy that is looked at, so no onset is given. But it falls under 1 higher up. Counting only energies below 5 eV, it stays there longest from 3.84 eV, and that stretch ends at 5.69 eV.", "Between 0.5 and 5 eV, a small sphere of it in water absorbs with its most prominent peak at 4.92 eV, where its cross-section for each volume is 1017 μm² per μm³ and ε is −3.5 + 0.52i. The sphere's plasmon needs ε₁ near −3.5 and a small ε₂.", "The remaining notes are on the crystal's structure and ground state.", "The crystal lies 51 meV per atom above another structure of this formula, one built by analogy with a form of SbAs, in space group R3m.", "The ground state's bands, in r²SCAN+rVV10, touch or overlap only slightly, and that functional can close a real gap."]}, "run_times": {"this_property": ["r²SCAN+rVV10 single point with independent-particle optics (2 atoms, 10×10×10 k-mesh, 31 bands, k·p interpolation between the k-points): 26 s on 4 vCPUs (Intel Xeon)."]}}